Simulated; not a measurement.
{"formula": "RbAgPuCl5", "space_group": "C2/c", "property": "relaxed structure and formation energy", "method": {"name": "r²SCAN+rVV10", "program": "dft", "known_error": "On compounds of Pa to Cm in our tests, with or without rVV10, it missed over 50 measured formation enthalpies by 0.07 to 0.08 eV per atom and 147 volumes by 2.2% on average."}, "notes": ["A learned potential took the relaxation's first steps, and DFT finished it. No distortion of lower symmetry was looked for, except any that an order of spins or orbitals brings, so the crystal may be unstable against one.", "The values with spin–orbit coupling rest on a further run, with no atom moved and the spins started along c. All the others leave it out. With Pa to Cm we haven't tested the coupling's effect on the formation energy against measurement, and it can differ much between functionals and between programs.", "The hull is built from a list of measured and predicted phases of these elements, in the same method. Most of those were relaxed by a learned potential and then loosely by DFT, which in a few left the potential's cell as it was.", "In our tests the cohesive energies of 22 transition metals missed by 0.4 eV per atom on average, and a compound carries its elements' errors in proportion.", "In our tests the cohesive energies of Th to Cm missed by up to 1 eV per atom.", "The density takes Pu's mass number as 244.", "A label such as Cl1 counts that element's sites, in the structure's order.", "The formation energy is relative to bcc Rb, fcc Ag, distorted δ-Pu (not its usual form, antiferromagnetic in r²SCAN+rVV10, unlike the real metal) and Cl₂ molecules.", "Our list of phases has no other structure of this formula, so none was compared.", "A partly filled 5f shell has several states in r²SCAN, and a calculation can end in one that is up to 0.1 eV per atom above the lowest, with another gap and another ranking of the magnetic orders.", "The moments on plutonium are the spins alone, without the orbital moment, which opposes the spin and is usually as large or larger. The real moments on plutonium, and their order, may be quite different, or they may vanish. With five 5f electrons plutonium's real moment is about 1 μB at most, and with six it is zero, so a larger spin here doesn't mean a larger real moment.", "Plutonium has no stable isotope, so this crystal is radioactive.", "With spin–orbit coupling a gap in r²SCAN+rVV10 is usually too narrow, so it needn't be nearer the real one than the gap without.", "r²SCAN+rVV10 can choose the wrong magnetic order, or give one to a crystal that really has none."], "caution": "Some of these results are doubtful; see the notes after them.", "structure": {"cell": {"a": 8.584, "b": 12.226, "c": 9.902, "beta": 108.27}, "sites": [["Rb", "4e", 0, 0.3604, 0.25], ["Ag", "4e", 0, 0.6727, 0.25], ["Pu", "4a", 0, 0, 0], ["Cl", "4e", 0, 0.0949, 0.25], ["Cl", "8f", 0.1194, 0.1976, 0.6036], ["Cl", "8f", 0.1862, 0.4354, 0.9636]], "relaxed_in": "r²SCAN+rVV10", "before_relaxation": {"source": "a calculated one from the Alexandria database", "space_group": "C2/c", "cell": {"a": 9.121, "b": 12.533, "c": 10.372, "beta": 112.47}, "sites": [["Rb", "4e", 0, 0.3411, 0.25], ["Ag", "4e", 0, 0.6901, 0.25], ["Pu", "4a", 0, 0, 0], ["Cl", "4e", 0, 0.0716, 0.25], ["Cl", "8f", 0.1054, 0.2, 0.5926], ["Cl", "8f", 0.1932, 0.4437, 0.9317]]}}, "values": {"formation_energy_eV_per_atom": -1.954, "energy_above_hull_meV_per_atom": 76, "cohesive_energy_eV_per_atom": 3.74, "band_gap_eV": 1.05, "gap_is_direct": true, "least_direct_gap_eV": 1.05, "density_g_per_cm3": 4.14, "volume_Å3_per_atom": 30.84, "magnetic_order": "ferromagnetic", "kind_of_order_is_decided_in_this_method": false, "net_moment_μB_per_formula_unit": 5.0, "formation_energy_with_spin_orbit_eV_per_atom": -1.94, "band_gap_with_spin_orbit_eV": 0.91, "dimensions_of_bonding": 3, "is_polar": false, "nearest_neighbours_Å": {"Ag–Cl": 2.57, "Pu–Cl": 2.7, "Rb–Cl": 3.21}, "neighbours": {"Rb": "9 Cl (5 at 3.21 to 3.34 and 4 at 3.78 to 3.88 Å) and 1 Ag at 3.82 Å", "Ag": "4 Cl (2 at 2.57 and 2 at 2.58 Å) [AgCl₄ tetrahedron, angles 96 to 122°]", "Pu": "6 Cl (2 at 2.70, 2 at 2.72 and 2 at 2.73 Å) [PuCl₆ octahedron, angles 82 to 98°]", "Cl1": "2 Pu at 2.73 Å (130° apart) and 1 Rb at 3.25 Å", "Cl2": "1 Ag at 2.57 Å, 1 Pu at 2.70 Å and 2 Rb at 3.21 and 3.88 Å", "Cl3": "1 Ag at 2.58 Å, 1 Pu at 2.72 Å and 2 Rb at 3.34 and 3.78 Å"}, "lowest_mixture_of_other_formulas": [{"formula": "Rb2PuCl5", "space_group": "Pnma", "share_of_atoms": 0.5, "formation_energy_eV_per_atom": -2.468, "structure_is_from": "the Materials Project"}, {"formula": "AgCl", "space_group": "Fm-3m", "share_of_atoms": 0.25, "formation_energy_eV_per_atom": -0.673, "structure_is_from": "the Materials Project"}, {"formula": "PuCl3", "space_group": "P6_3/m", "share_of_atoms": 0.25, "formation_energy_eV_per_atom": -2.514, "structure_is_from": "the Materials Project"}], "energy_above_that_mixture_meV_per_atom": 76}, "notes_on_the_results": {"notes": ["Through its 4 Cl, Ag shares corners with 4 Pu. Through its 6 Cl, Pu shares corners with 4 Ag and 2 Pu (Pu–Cl–Pu 130°). That count leaves out Rb.", "The magnetic order is undecided, since the lowest states are too close to rank with confidence.", "The band gap is direct, at the zone-boundary point k = (0.5, 0.5, 0). Both edges of the gap belong to the majority spin. The valence bands are as high at the zone-boundary point k = (0, 1, 0), to within 0.01 eV. r²SCAN puts the filled 5f levels of plutonium too high and the empty ones too low, so the real gap may be much wider than r²SCAN's, as it was by 1.5 to 2 eV in our tests of three dioxides. Here k is in the reciprocal axes of the conventional cell."]}, "run_times": {"relaxation_and_ground_state": ["The learned potential PET-OMat, first guess at the structure, which DFT may not use (16 atoms): 11 s on 4 vCPUs (Intel Xeon).", "r²SCAN+rVV10 single point, 18 runs (spin-polarised): from 30 s (16 atoms, 3×3×3 k-mesh, light settings) to 3.2 min (32 atoms, 48 k-points) on 16 vCPUs (Intel Xeon), summing to 23 min.", "r²SCAN+rVV10 relaxation, 2 runs (16 atoms, 3×3×3 k-mesh, spin-polarised): 2.0 min (2 steps) and 6.0 min (12 steps) on 16 vCPUs (Intel Xeon).", "r²SCAN+rVV10 single point with band energies, 3 runs (16 atoms, spin-polarised): from 71 s (16 k-points, bands at 16 k-points) to 3.2 min (96 k-points, bands at 23 k-points) on 16 vCPUs (Intel Xeon), summing to 7.0 min.", "r²SCAN+rVV10+SOC single point with band energies, 2 runs (16 atoms, 16 k-points): 5.0 min (bands at 16 k-points) and 22 min (with a search for the band edges over many further k-points) on 16 vCPUs (Intel Xeon).", "Together these used 17 vCPU-hours."]}}